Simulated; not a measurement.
{"fragment": "Al(CH3CH(CH2)CH3)(acac)", "formula": "AlC9H16O2", "abbreviations": {"CH3CH(CH2)CH3": "isobutyl, C4H9", "acac": "acetylacetonate, C5H7O2"}, "face": "η₂-CuAl(001)", "about": "Part of a network of reactions for the thermal atomic layer deposition of CuAl on itself. The slab was cut from the crystal at rev-vdW-DF2's lattice (a = 12.064, b = 4.085, c = 6.914 Å), and is 11.3 Å thick, with its lowest 70% of atoms held and Al and Cu outermost. That cell is monoclinic, with β = 124.9°. In rev-vdW-DF2 it had the lowest surface energy of 43 endings of 6 low-index faces that aren't polar, each in its smallest cell, at chemical potentials midway between those of the film's equilibria with its two neighbouring solids. In rev-vdW-DF2's tests of this slab with Cl, CO and an adatom, a finer k-mesh than the energies' moved an energy of adsorption by up to 0.02 eV (1.6%), a wider cell (where the site was the same) by 0.01 eV (1.1%), and more held layers by 0.05 eV (3.6%), where the percentages are of those energies' mean size. The film is taken to be this form of the crystal, though it may grow in another, or be amorphous.", "method": "Plane-wave PAW DFT. rev-vdW-DF2 made the structures and vibrations, from starts that learned potentials proposed, and r²SCAN+rVV10, optB88-vdW and RPBE are single points on those structures. optB88-vdW is close kin to rev-vdW-DF2, so their agreement shows little, and RPBE has no dispersion, so it binds large fragments too weakly. A star marks what is adsorbed. Each fragment is alone in its cell on a clean face, where a film that grows is crowded and rough. Energies are electronic, with no zero-point energy unless they say so. The slab is Al72Cu66, with its lowest 96 atoms held, in a cell of 1.48 nm² by 30 Å, with a dipole correction. Its k-mesh is 2×2 shifted for structures and 3×3 shifted for energies, which are extrapolated from a Gaussian smearing of 0.2 eV. Each energy had a search for lower electronic states. rev-vdW-DF2's also tested for a magnet, and the other methods have spin only where it found one. Free molecules and solids were relaxed in rev-vdW-DF2 too, in cells and meshes of their own, and each method has one cutoff for them and the slab. Atoms count as bonded within 1.22 times the sum of their covalent radii plus 0.1 Å, and hollows of different stacking aren't told apart. Wavenumbers are with the slab held still, so by the reduced mass the stretch of a bond to one of its atoms is too low, by up to about half where that atom is much the lighter.", "search": "The learned potential PET-MAD relaxed 112 starts, which were made by docking it at random sites. It then tried 96 changes to the lowest. Another learned potential relaxed 144 more starts. DFT relaxed 4 of the proposed structures.", "known_errors": ["Against 9 binding energies of H, O and small molecules on Ru, Rh and Ir, derived from measurements, the mean absolute error was 0.33 eV (29% of the mean size) in rev-vdW-DF2, 0.49 (43%) in r²SCAN+rVV10, 0.33 (29%) in optB88-vdW and 0.29 (25%) in RPBE. In rev-vdW-DF2, all of them were too strong. RPBE's error is mostly that of NH₃ and two alkanes, which it binds too weakly or not at all. In rev-vdW-DF2, 7 differences between them of over 0.2 eV (0.61 on average) were 25% off, and 100% had the right sign. So rev-vdW-DF2 missed our pass mark (0.2 eV and 25%, with differences under 50% off and 85% right in sign). Trends between faces are barely tested. No measured case had a halogen, a precursor or a large ligand, or was on Mo or a compound.", "In all 26 whole reactions that were checked against tabulated enthalpies (of metal halides, carbonyls and RuO₄), all four methods put the way from the gaseous precursor to the film too far uphill, by a mean 1.6 to 1.9 eV a molecule (47% to 57% of the mean size). Their spread doesn't show this error, and how it's shared among the steps is unknown.", "A random 75 early fragments were searched again, about three times as hard and from another seed. In rev-vdW-DF2 that found a state over 0.1 eV lower (3% of a mean formation energy) in 6 of them, by at most 0.8 eV. The larger ones among them had had about 50 to 65 starts on PET-MAD, where later ones have 112."], "first_starts_that_became_something_else_on_PET-MAD": {"Al(cyclo[C(CH3)(O)C(CH3)(O)CH])(CH3CH(CH2)CH3)*": 2, "Al(acac)* + CH3CH(CH2)CH3*": 1, "Al(cyclo[C(CH3)(O)C(CH3)(O)CH])* + CH3CH(CH2)CH3*": 1}, "formation_energy_eV": {"reaction": "Al(solid) + 9 CH4(g) + 2 H2O(g) → Al(CH3CH(CH2)CH3)(acac)* + 12 H2(g)", "rev-vdW-DF2": 3.77, "r²SCAN+rVV10": 4.56, "optB88-vdW": 3.19, "RPBE": 7.19, "range": "4.00 eV, 86% of their mean size (1.37 eV without RPBE)", "signs": "agree"}, "in_rev-vdW-DF2": {"bonded": "Al to 2 Al and 1 Cu; O to 1 Al (×2); C to 1 Al", "bonds_to_the_slab_Å": {"Al1–Cu(s)": [2.4], "Al1–Al(s)": [2.86, 2.91], "O20–Al(s)": [1.88], "C23–Al(s)": [2.11], "O28–Al(s)": [1.91]}, "own_bonds_Å": {"Al1–C2": 1.98, "C2–C5": 1.54, "C5–C7": 1.53, "C5–C11": 1.53, "C15–C19": 1.49, "Al1–O20": 1.88, "C19–O20": 1.4, "C19–C21": 1.35, "C21–C23": 1.49, "C23–C24": 1.52, "Al1–O28": 1.86, "C23–O28": 1.5}, "bader_charge_e": -1.1, "bader_charges_e": {"Al1": 2.2, "C2": -0.66, "C5": 0.09, "C7": 0.01, "C11": 0.02, "C15": 0.04, "C19": 0.4, "O20": -1.47, "C21": -0.05, "C23": -0.13, "C24": 0.03, "O28": -1.42}, "work_function_eV": {"clean": 4.1, "with_it": 3.8}, "d_band_centre_of_the_bonded_atoms_when_clean_eV": -3.42, "largest_move_of_a_slab_atom_Å": 0.45, "poses_and_their_eV_above_it_on_the_structures_mesh": [["Al to 2 Al and 1 Cu; O to 1 Al (×2); C to 1 Al", 0.0], ["Al to 2 Al and 1 Cu; C to 1 Al; O to 1 Al (×2)", 0.01], ["Al to 1 Al and 1 Cu; C to 1 Al; O to 1 Al (×2)", 0.08], ["Al to 1 Al and 1 Cu; O to 1 Al (×2); C to 1 Al", 0.13]], "structure_Å": "Al1 0.00 0.00 2.14; C2 0.73 0.42 3.93; H3 0.19 -0.25 4.62; H4 0.40 1.45 4.18; C5 2.25 0.29 4.16; H6 2.45 0.47 5.24; C7 3.04 1.34 3.37; H8 2.90 1.18 2.29; H9 4.11 1.28 3.59; H10 2.70 2.36 3.61; C11 2.75 -1.12 3.84; H12 2.60 -1.35 2.77; H13 2.20 -1.89 4.41; H14 3.82 -1.23 4.06; C15 -1.16 -3.56 3.48; H16 -2.03 -3.88 4.07; H17 -0.92 -4.35 2.75; H18 -0.29 -3.46 4.14; C19 -1.45 -2.28 2.78; O20 -0.40 -1.83 1.96; C21 -2.56 -1.52 2.86; H22 -3.35 -1.89 3.51; C23 -2.90 -0.29 2.09; C24 -3.95 0.53 2.82; H25 -4.22 1.43 2.25; H26 -3.57 0.86 3.81; H27 -4.87 -0.06 2.97; O28 -1.73 0.63 1.88; Cu(s) 0.73 0.29 -0.13; Al(s) -0.04 -2.12 0.14; Al(s) -1.46 1.58 0.25; Al(s) -3.52 -1.05 0.22"}, "run_times": ["a search for a fragment's poses with the learned potential PET-MAD (166 atoms): 2,151 s on 16 vCPUs (AMD EPYC).", "relaxations with a learned potential, and not DFT (166 atoms): 39 s on one shared H100.", "rev-vdW-DF2 relaxation of a slab, 5 runs (138 to 166 atoms): 83 to 852 s each on 16 vCPUs (AMD EPYC, Intel Xeon).", "rev-vdW-DF2 single point on a slab, with a search for lower electronic states, 4 runs (138 to 166 atoms): 58 to 2,210 s each on 16 vCPUs (AMD EPYC, Intel Xeon).", "r²SCAN+rVV10 single point on a slab, with a search for lower electronic states, 2 runs (138 to 166 atoms): 311 to 706 s each on 16 vCPUs (AMD EPYC, Intel Xeon).", "optB88-vdW single point on a slab, with a search for lower electronic states, 2 runs (138 to 166 atoms): 159 to 238 s each on 16 vCPUs (Intel Xeon).", "RPBE single point on a slab, with a search for lower electronic states, 2 runs (138 to 166 atoms): 166 to 270 s each on 16 vCPUs (Intel Xeon).", "rev-vdW-DF2 force constants of an adsorbate by finite differences in the DFT code, 5 runs (166 atoms): 1,098 to 4,658 s each on 16 vCPUs (AMD EPYC, Intel Xeon)."]}